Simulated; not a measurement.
{"formula": "CsGaCrF6", "space_group": "Imma", "property": "band gap", "method": {"name": "HSE06, without phonons or spin–orbit coupling", "program": "dft", "known_error": "In our tests on 44 magnetic insulators of 3d metals, HSE06 missed the measured gap, mostly an edge of absorption, by 0.7 eV on average, and was usually too wide."}, "notes": ["Excitations within a partly filled d shell can absorb light far below this gap.", "The remaining notes are on the crystal's structure and ground state.", "r²SCAN+U can choose the wrong magnetic order, or give one to a crystal that really has none."], "caution": "The crystal's structure or ground state is in some doubt; see the notes after the results.", "values": {"band_gap_eV": 2.75, "gap_type": "direct", "valence_top_at": "Γ", "conduction_bottom_at": "Γ", "least_direct_gap_eV": 2.75, "sizes_of_the_largest_moments_within_atomic_spheres_μB": {"Cr": 3.15}}, "structure": {"cell": {"a": 7.229, "b": 7.528, "c": 10.459}, "sites": [["Cs", "4e", 0, 0.25, 0.6335], ["Ga", "4a", 0, 0, 0], ["Cr", "4c", 0.25, 0.25, 0.25], ["F", "4e", 0, 0.25, 0.3254], ["F", "4e", 0, 0.25, 0.9595], ["F", "16j", 0.1841, 0.0308, 0.124]], "relaxed_in": "r²SCAN+U (U = 1 eV on Cr)", "starting_structure": "a calculated one from the Alexandria database"}, "ground_state": {"method": "r²SCAN+U", "program": "dft", "energy_above_hull_meV_per_atom": 12, "band_gap_eV": 1.21, "magnetic_order": "ferromagnetic", "kind_of_order_is_decided_in_this_method": false}, "notes_on_the_results": {"notes": ["Both edges belong to the majority spin.", "The remaining notes are on the crystal's structure and ground state.", "The magnetic order is undecided, since the lowest states are too close to rank with confidence.", "The gap depends on the order: in r²SCAN+U and on the same k-points, another state, with opposed spins and no net moment, has a gap that is 0.19 eV wider."]}, "run_times": {"this_property": ["HSE06 single point with band energies (18 atoms, 3×3×3 k-mesh, bands at 5 k-points, spin-polarised): 48 s on 16 vCPUs (Intel Xeon)."]}}